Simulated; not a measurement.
{"formula": "MgHg2Se3", "space_group": "Imm2", "property": "phonon spectrum", "method": {"name": "harmonic phonons by finite displacements in r²SCAN+rVV10", "program": "Our DFT code for the forces and phonopy 4.13 for the interpolation, with our own scripts for the force constants and sums", "known_error": "In our tests of r²SCAN, 11 of 136 crystals with a measured structure had an imaginary mode, and in 7 crystals whose lowest mode was at 20i to 73i cm⁻¹, VASP's lay within 9 cm⁻¹ of it."}, "notes": ["The force constants are from frozen waves at 5 distinct wavevectors, on a superlattice that is at least 8 Å across. 2 further waves were calculated apart, and the interpolation doesn't use them.", "The LO–TO splitting is from Born charges and ε∞ found by perturbation theory in our DFT code with r²SCAN.", "The optical frequencies at Γ are without the shift of the longitudinal modes.", "The dispersion's lines are in the reciprocal axes of the conventional cell, and run from Γ up to the wave that doubles the primitive cell. A point with * is interpolated, which is least sure for the lowest branches, and can make a real mode imaginary. At ζ = 0 the longitudinal modes have their shift for that direction. On a superlattice under 10 Å across, a low mode with * can be off by half or more, as one was in our test of HfVGe. Here the interpolation may well make the lowest modes too soft.", "A negative frequency is an imaginary one.", "Wavevectors q are in the reciprocal axes of the conventional cell. After ≡ comes the shortest equivalent one.", "The values leave out spin–orbit coupling."], "caution": "Some of these results are doubtful; see the notes after them.", "values": {"has_imaginary_modes": null, "highest_frequency_cm-1": 300, "optical_frequencies_at_gamma_cm-1": [20, 37, 41, 45, 109, 114, 139, 158, 159, 163, 168, 171, 276, 280, 288], "highest_longitudinal_frequency_at_gamma_cm-1": 300, "frequencies_at_zone_boundary_cm-1": {"q = (1/2, 1/2, 0)": [16, 20, 21, 35, 47, 61, 110, 124, 143, 155, 163, 164, 171, 174, 175, 273, 282, 288], "q = (0, 0, 1) ≡ (0, 1, 0)": [17, 18, 20, 32, 42, 43, 65, 106, 134, 136, 156, 160, 166, 167, 171, 286, 288, 290], "q = (0, 1/2, 1/2)": [19, 21, 21, 28, 42, 52, 71, 115, 123, 146, 148, 148, 164, 168, 179, 283, 288, 291], "q = (1/2, 0, 1/2)": [20, 20, 21, 39, 51, 52, 113, 119, 139, 152, 164, 164, 170, 176, 180, 272, 279, 290]}, "dispersion_cm-1": {"(ζ, 0, 0)": {"ζ = 0": [0, 0, 0, 20, 37, 45, 47, 109, 114, 158, 159, 163, 165, 168, 171, 276, 280, 300], "ζ = 1/4*": [17, 19, 34, 35, 39, 46, 89, 116, 127, 158, 163, 164, 168, 168, 172, 273, 279, 297], "ζ = 1/2*": [17, 19, 21, 35, 46, 62, 110, 126, 142, 156, 162, 164, 172, 173, 175, 273, 282, 288], "ζ = 3/4*": [-23, 17, 26, 33, 39, 59, 99, 116, 133, 153, 158, 164, 165, 166, 172, 277, 284, 293], "ζ = 1": [17, 18, 20, 32, 42, 43, 65, 106, 134, 136, 156, 160, 166, 167, 171, 286, 288, 290]}, "(0, ζ, 0)": {"ζ = 0": [0, 0, 0, 20, 37, 41, 49, 114, 120, 139, 159, 163, 165, 171, 174, 280, 288, 293], "ζ = 1/4*": [7, 8, 20, 22, 36, 41, 48, 114, 120, 138, 159, 163, 165, 170, 174, 281, 288, 293], "ζ = 1/2*": [12, 19, 20, 34, 35, 42, 50, 113, 124, 138, 159, 162, 165, 168, 173, 283, 289, 292], "ζ = 3/4*": [16, 18, 22, 32, 40, 42, 60, 109, 130, 137, 158, 160, 165, 167, 172, 285, 289, 290], "ζ = 1": [17, 18, 20, 32, 42, 43, 65, 106, 134, 136, 156, 160, 166, 167, 171, 286, 288, 290]}, "(0, 0, ζ)": {"ζ = 0": [0, 0, 0, 20, 40, 41, 45, 109, 128, 139, 158, 159, 166, 168, 178, 276, 288, 299], "ζ = 1/4*": [16, 20, 22, 31, 37, 47, 47, 115, 122, 141, 153, 156, 165, 167, 180, 279, 288, 296], "ζ = 1/2*": [19, 20, 22, 27, 37, 52, 72, 117, 121, 146, 148, 148, 164, 168, 179, 283, 288, 292], "ζ = 3/4*": [18, 18, 20, 25, 36, 47, 76, 112, 127, 140, 152, 157, 163, 169, 175, 286, 288, 289], "ζ = 1": [17, 18, 20, 32, 42, 43, 65, 106, 134, 136, 156, 160, 166, 167, 171, 286, 288, 290]}}, "density_of_states": {"bin_width_cm-1": 20, "percent_of_modes": [7, 15, 10, 2, 1, 7, 6, 11, 22, 0, 0, 0, 0, 5, 12, 0], "percent_imaginary": 1.7}, "mean_frequency_cm-1": null, "zero_point_energy_meV_per_atom": null, "vibrational_entropy_J_per_K_mol_atoms": null, "isochoric_heat_capacity_J_per_K_mol_atoms": null}, "structure": {"cell": {"a": 4.314, "b": 12.865, "c": 6.041}, "sites": [["Mg", "2a", 0, 0, 0], ["Hg", "4d", 0, 0.3343, 0.0058], ["Se", "2b", 0, 0.5, 0.2712], ["Se", "4d", 0, 0.1619, 0.2479]], "relaxed_in": "r²SCAN+rVV10", "starting_structure": "a calculated one from the Alexandria database"}, "ground_state": {"method": "r²SCAN+rVV10", "program": "our DFT code", "energy_above_hull_meV_per_atom": 36, "magnetic_order": "none"}, "notes_on_the_results": {"notes": ["It isn't settled whether any mode is imaginary. Although no mode is imaginary at the wavevectors that were calculated, the interpolation makes 1.7% of the modes between them imaginary, down to 23i cm⁻¹. Calculated directly at q = (1/3, 1, 0), where it gave 22i, the lowest mode is 17 cm⁻¹. At its other dips, calculated directly, the lowest mode is 18 cm⁻¹ at q = (1/4, 0, 1/4) and 18 cm⁻¹ at q = (1/8, 3/8, 0).", "The zone's boundary is listed only where a wave doubles the cell. The softest mode there has 85% of its kinetic energy on Hg and 15% on Se, and moves the atoms mostly along c. Hg moves furthest.", "The sums over the modes don't count as values, since they need every mode to be real, which is in doubt. With every imaginary mode, which is 1.7% of all, taken as a real one of the same size, the sums over the zone give a mean frequency of 131 cm⁻¹, a zero-point energy of 24.4 meV per atom, and at 298 K an entropy of 45.4 and a heat capacity of 23.8 J/(K·mol of atoms). The lowest gap in the spectrum runs from 182 to 271 cm⁻¹.", "The remaining notes are on the crystal's structure and ground state.", "In r²SCAN+rVV10, a gap as narrow as this crystal's is often half the real one, or less."]}, "run_times": {"this_property": ["Our DFT code, r²SCAN+rVV10 single point, 2 runs (6 atoms): 30 s (432 k-points) and 35 s (384 k-points) on 4 vCPUs (AMD EPYC).", "Our DFT code, r²SCAN+rVV10 single point, 80 runs: from 14 s (6 atoms, 384 k-points) to 4.4 min (48 atoms, 54 k-points) on 16 vCPUs (AMD EPYC), summing to 82 min.", "Our DFT code, r²SCAN DFPT permittivity and Born charges with their ground state (6 atoms, 240 k-points, further k-points of its own for the field's response): 74 s on 16 vCPUs (Intel Xeon).", "phonopy, phonon spectrum and thermal properties from given force constants (6 atoms): 3 s on 4 vCPUs (AMD EPYC).", "phonopy, phonon density of states from given force constants (6 atoms): 2 s on 4 vCPUs (AMD EPYC).", "phonopy, phonon dispersion from given force constants (6 atoms): 2 s on 4 vCPUs (AMD EPYC).", "Together these used 22 vCPU-hours."]}}